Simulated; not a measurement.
{"formula": "Ba3NiOs2O9", "space_group": "P-3m1", "property": "Mössbauer parameters", "of": {"nucleus": "189Os"}, "method": {"name": "r²SCAN", "program": "dft", "known_error": "These runs use the DFT code's usual PAW data, as the ground state did."}, "notes": ["The parameters are for atoms at rest. Velocities are for the γ ray of 36.2 keV. They are calculated without the U, on the structure and in the magnetic order that r²SCAN+U gave. The coupling is eQVzz, for the ground level's tabulated quadrupole moment Q of +860 mb (Stone, IAEA, INDC(NDS)-0833, 2021).", "The hyperfine field rests on the calculated magnetic order, leaves out its orbital and dipolar parts, which can be as large, and isn't given as a value. It has hardly been tested at this nucleus, and may be several times off.", "The isomer shift is against a source of ¹⁸⁹Ir, from the density at the nucleus by a straight line that is fitted to the measured shifts of 5 sites. So few sites, none of them in an alloy, make the known error itself unsure, and three of them are complex ions, which we calculated in salts of our own choice. We haven't compared this nucleus's calculated couplings with measured ones.", "Spin–orbit coupling is left out, which can move the gradients at and beside Os. In our tests it moved some heavy elements' by next to nothing, and Bi's in Bi₂Se₃ by over half.", "The gradients are those of the magnetic state, whose order, uneven filling of the orbitals or slight distortion can give a site a gradient or an asymmetry that the structure's symmetry forbids.", "The gradient at Os depends on how its open d shell is filled, which spin–orbit coupling, left out here, can change. In our tests on four salts of Fe with nearly degenerate d orbitals, the splittings were mostly 1.6 to 3 times too large.", "The remaining notes are on the crystal's structure and ground state.", "With spin–orbit coupling a gap in r²SCAN+U is usually too narrow, so it needn't be nearer the real one than the gap without.", "The magnetic orders were compared without spin–orbit coupling, which is strong on Os, and can change which is lowest.", "r²SCAN+U can choose the wrong magnetic order, or give one to a crystal that really has none."], "caution": "The crystal's structure or ground state is in some doubt; see the notes after the results.", "structure": {"cell": {"a": 5.695, "c": 6.987}, "sites": [["Ba", "1a", 0, 0, 0], ["Ba", "2d", "1/3", "2/3", 0.3419], ["Ni", "1b", 0, 0, 0.5], ["Os", "2d", "1/3", "2/3", 0.8336], ["O", "3e", 0.5, 0, 0], ["O", "6i", 0.1726, 0.8274, 0.6758]], "relaxed_in": "r²SCAN+U (U = 2.4 eV on Ni)", "starting_structure": "a calculated one, made by putting other elements into a structure from the Materials Project or the Crystallography Open Database and relaxing it with the learned potential PET-OMat"}, "values": {"sites": {"Os": {"isomer_shift_mm_per_s": 0.2, "quadrupole_coupling_mm_per_s": -0.69, "Vzz_1e21_V_per_m2": -0.97, "asymmetry": 0, "Vzz_axis": "along c", "contact_hyperfine_field_T": null}}}, "ground_state": {"method": "r²SCAN+U", "program": "dft", "energy_above_hull_meV_per_atom": 0, "magnetic_order": "antiferromagnetic"}, "notes_on_the_results": {"notes": ["At Os the calculation gives a contact hyperfine field of size 66.6 T.", "By Löwdin's projections in the DFT code, Os's d orbitals hold 5.79 electrons, and dxy + dx²−y² − (dxz + dyz)/2 − dz² is −0.01, with z along the axis of Vzz. These counts move charge from anions to cations, so they compare only between sites with like neighbours, and to about 0.03 electron. A positive imbalance makes Vzz more positive, but uneven p orbitals, which aren't counted, often outweigh it.", "The remaining notes are on the crystal's structure and ground state.", "The ground state's band edges weren't searched for again with spin–orbit coupling, so its gap with that may be too wide.", "The crystal has moments on Os, which has no U, and in our tests on such compounds the gap in r²SCAN+U was typically a third of HSE06's."]}, "run_times": {"this_property": ["r²SCAN single point with electric field gradients (30 atoms, 144 k-points, spin-polarised): 3.3 min on 4 vCPUs (Intel Xeon).", "r²SCAN single point (30 atoms, 36 k-points, spin-polarised): 25 s on 4 vCPUs (AMD EPYC).", "r²SCAN single point (30 atoms, 144 k-points, spin-polarised): 29 s on 16 vCPUs (Intel Xeon).", "r²SCAN single point (30 atoms, 144 k-points, spin-polarised): 47 s on 16 vCPUs (Intel Xeon).", "Together these used 35 vCPU-minutes."]}}